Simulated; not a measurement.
{"formula": "Cu3AsSe2S2", "space_group": "C2", "property": "Seebeck coefficient against doping and temperature", "of": {"carriers": "electrons"}, "method": {"name": "Boltzmann equation at a constant relaxation time, on r²SCAN's bands with spin–orbit coupling", "program": "The DFT code and BoltzTraP2 26.3.1", "known_error": "In our tests on six undoped semimetals at 300 K, it had the wrong sign in four, and missed the measured coefficients by 9 to 177 μV/K. In later tests with the DFT code on ScAs and WSi₂, whose bands overlap by over 1 eV, it had the right signs, and missed their small coefficients by up to 7 μV/K. Our only test on a doped crystal whose bands overlap by over 0.1 eV in r²SCAN was Cu₃SbSe₄, which is really a semiconductor, and there it missed measured coefficients by up to 340 μV/K."}, "notes": ["BoltzTraP2 interpolated the bands from 600 k-points that symmetry leaves distinct, and misses further points near the edges by about 4 meV.", "Each mass is that of one parabolic band with as many electrons and the same conductivity or Seebeck coefficient. Those are of the electrons alone, and count the undoped crystal's own among them.", "The values without an axis are for grains of all orientations side by side. In so low a symmetry the axes are the conductivity's principal ones, which are found anew at each doping and temperature.", "While one sign of carrier conducts, the coefficient depends on how the relaxation time changes with energy, and not on its length. The second set of values has scattering in proportion to the density of states, which in doped crystals missed measurements by more, nearly always falling short, and sometimes had the wrong sign. Among undoped semimetals it had the measured sign in CoSi, NbP, NbAs, TaAs and ScAs, but on r²SCAN's bands not in Fe₂VAl.", "Doping only moves the Fermi level in the static crystal's bands, which is crude at 10²¹ per cm³. Phonon drag and polarons are left out, and whether the crystal can be so doped or so heated isn't calculated.", "The remaining notes are on the crystal's structure and ground state.", "r²SCAN puts Cu's and Ag's filled d levels too high, so such a compound's gap is typically 0.6 to 1.1 eV too narrow, and can close."], "caution": "Some of these results are doubtful; see the notes after them.", "structure": {"cell": {"a": 12.012, "b": 5.402, "c": 5.421, "beta": 116.32}, "sites": [["Cu", "2a", 0, 0, 0], ["Cu", "4c", 0.2502, 0.4807, 0.2779], ["As", "2b", 0, 0.4658, 0.5], ["Se", "4c", 0.1302, 0.7299, 0.8806], ["S", "4c", 0.1252, 0.2283, 0.3742]], "relaxed_in": "r²SCAN", "starting_structure": "a calculated one from the Open Quantum Materials Database"}, "values": {"net_doping_per_cm3": [1e+18, 1e+19, 1e+20, 1e+21], "seebeck_coefficient_microvolt_per_K": {"300 K": [29, 28, 23, -26], "600 K": [43, 42, 35, -36], "900 K": [49, 49, 43, -24]}, "seebeck_coefficient_with_scattering_by_density_of_states_microvolt_per_K": {"300 K": [4, 4, 0, 1], "600 K": [8, 8, 5, -1], "900 K": [11, 11, 10, 2]}, "seebeck_coefficient_by_axis_microvolt_per_K": {"best conducting": {"300 K": [30, 30, 23, -33], "600 K": [35, 34, 25, -49], "900 K": [30, 29, 22, -42]}, "second": {"300 K": [21, 21, 15, -32], "600 K": [28, 28, 19, -49], "900 K": [33, 33, 25, -43]}, "third": {"300 K": [36, 36, 35, 12], "600 K": [71, 71, 71, 30], "900 K": [98, 98, 97, 59]}}, "conductivity_over_relaxation_time_1e18_per_ohm_m_s": {"300 K": [28, 28, 27, 31], "600 K": [32, 32, 31, 33], "900 K": [39, 39, 38, 37]}, "conductivity_over_relaxation_time_by_axis_1e18_per_ohm_m_s": {"best conducting": {"300 K": [31, 31, 29, 40], "600 K": [35, 35, 34, 42], "900 K": [43, 43, 42, 46]}, "second": {"300 K": [30, 30, 29, 40], "600 K": [35, 35, 34, 42], "900 K": [43, 42, 42, 46]}, "third": {"300 K": [24, 24, 22, 14], "600 K": [27, 27, 25, 16], "900 K": [31, 31, 30, 20]}}, "undoped_seebeck_coefficient_microvolt_per_K": {"300 K": 29, "600 K": 43, "900 K": 49}, "undoped_seebeck_coefficient_with_scattering_by_density_of_states_microvolt_per_K": {"300 K": 4, "600 K": 8, "900 K": 11}, "undoped_seebeck_coefficient_by_axis_microvolt_per_K": {"best conducting": {"300 K": 30, "600 K": 35, "900 K": 30}, "second": {"300 K": 22, "600 K": 28, "900 K": 33}, "third": {"300 K": 36, "600 K": 71, "900 K": 98}}, "undoped_conductivity_over_relaxation_time_1e18_per_ohm_m_s": {"300 K": 28, "600 K": 33, "900 K": 39}, "undoped_conductivity_over_relaxation_time_by_axis_1e18_per_ohm_m_s": {"best conducting": {"300 K": 31, "600 K": 35, "900 K": 43}, "second": {"300 K": 30, "600 K": 35, "900 K": 43}, "third": {"300 K": 24, "600 K": 27, "900 K": 31}}, "undoped_carriers_of_each_sign_per_cm3": {"300 K": 3e+20, "600 K": 3.8e+20, "900 K": 5.2e+20}, "fermi_level_above_the_conduction_band_bottom_eV": {"300 K": [0.22, 0.22, 0.23, 0.38], "600 K": [0.23, 0.23, 0.24, 0.37], "900 K": [0.24, 0.24, 0.25, 0.36]}, "conductivity_mass_in_electron_masses": {"300 K": [0.57, 0.57, 0.59, 0.91], "600 K": [0.66, 0.67, 0.69, 0.95], "900 K": [0.81, 0.81, 0.82, 1.0]}, "seebeck_mass_in_electron_masses": {"300 K": [0.66, 0.66, 0.67, 0.96], "600 K": [0.75, 0.75, 0.77, 1.1], "900 K": [0.88, 0.89, 0.9, 1.1]}, "highest_power_factor_over_relaxation_time_1e10_W_per_m_K2_s": {"300 K": 2.1, "600 K": 4.3, "900 K": 2.2}, "doping_at_that_power_factor_per_cm3": {"300 K": 1e+21, "600 K": 1e+21, "900 K": 1e+21}, "seebeck_coefficient_at_that_power_factor_microvolt_per_K": {"300 K": -26, "600 K": -36, "900 K": -24}, "overlap_of_these_bands_eV": 0.34}, "ground_state": {"method": "r²SCAN", "program": "dft", "energy_above_hull_meV_per_atom": 24, "magnetic_order": "none"}, "notes_on_the_results": {"notes": ["The undoped crystal's own electrons and holes change the coefficient by 10 μV/K or more up to 10²⁰ per cm³ at 300 K, up to 10²¹ at 600 K and up to 10²¹ at 900 K, and the second set's often at heavier doping and lower temperature too. Those values, of which some even have their sign reversed, hang on the overlap, and on giving electrons and holes the same relaxation time. r²SCAN can close a real gap. HSE06 gives these bands a gap of 0.21 eV.", "The bands have an overlap of 0.34 eV, against an overlap of 0.35 eV without spin–orbit coupling. A narrow gap or an overlap can change much with the method, and these results with it.", "Within 0.3 eV of their bottom, the conduction bands have minima at the zone-boundary point k = (0.5, 0.5, −0.5) (2 valleys). Here k is in the reciprocal axes of the conventional cell. Valleys with a barrier of under 15 meV between them count as one.", "If the real crystal has a gap, even HSE06 may leave it too narrow or closed, since the structure was relaxed without one, which can move the bonds that set it.", "The undoped values hang on the overlap, and the coefficient above all on the assumption that electrons and holes have the same relaxation time.", "The highest power factor is sought among the dopings of 10¹⁷ to 10²¹ per cm³ that give the coefficient the carriers' own sign, and leave the Fermi level within 0.5 eV of the overlap. At 300, 600 and 900 K it is still rising at one of those limits. At 300, 600 and 900 K its coefficient is under 100 μV/K in size, so the carriers' own conduction of heat would leave a poor thermoelectric."]}, "run_times": {"this_property": ["r²SCAN+SOC single point with band energies, 3 runs (8 atoms, 320 k-points): from 65 s (bands at 72 k-points) to 2.3 min (bands at 265 k-points) on 16 vCPUs (Intel Xeon), summing to 5.7 min.", "BoltzTraP2, band interpolation and Boltzmann transport (8 atoms, 12 bands, 600 irreducible k-points): 9 s on 4 vCPUs (AMD EPYC).", "BoltzTraP2, band interpolation and search for valleys (8 atoms, 12 bands, 600 irreducible k-points): 8 s on 4 vCPUs (AMD EPYC).", "Together these used 93 vCPU-minutes."]}}